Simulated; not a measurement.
{"formula": "InTi4Se8", "space_group": "R-3m", "property": "electric field gradients and quadrupole couplings", "method": {"name": "r²SCAN+rVV10", "program": "dft", "known_error": "In our tests on 74 crystals, 83 quadrupole couplings of various elements lay typically 10% from the measured ones, and within 25% four times in five, though small ones can be far off."}, "notes": ["The gradients are for atoms at rest. Vzz is the tensor's principal value of largest size. A coupling is the size of eQVzz/h, for the isotope's tabulated quadrupole moment Q (Stone, IAEA, INDC(NDS)-0833, 2021). A site's number counts its element's sites in the structure's order.", "Spin–orbit coupling is left out, which can move the gradients at and beside In. In our tests it moved some heavy elements' by next to nothing, and Bi's in Bi₂Se₃ by over half."], "structure": {"cell": {"a": 7.128, "c": 21.176}, "sites": [["In", "3a", 0, 0, 0], ["Ti", "3b", 0, 0, 0.5], ["Ti", "9d", 0.5, 0, 0.5], ["Se", "6c", 0, 0, 0.2385], ["Se", "18h", 0.166, 0.834, 0.5725]], "relaxed_in": "r²SCAN+rVV10", "starting_structure": "a calculated one from the Alexandria database"}, "values": {"sites": {"In": {"Vzz_1e21_V_per_m2": -3.24, "asymmetry": 0.0, "Vzz_axis": "along c", "isotope": "115In", "quadrupole_coupling_size_MHz": 60.5, "highest_NQR_line_MHz": 10.1}, "Ti1": {"Vzz_1e21_V_per_m2": -1.14, "asymmetry": 0.0, "isotope": "49Ti", "quadrupole_coupling_size_MHz": 6.8, "highest_NQR_line_MHz": 1.46}, "Ti2": {"Vzz_1e21_V_per_m2": -2.56, "asymmetry": 0.16, "isotope": "49Ti", "quadrupole_coupling_size_MHz": 15.3, "highest_NQR_line_MHz": 3.26}, "Se1": {"Vzz_1e21_V_per_m2": -3.23, "asymmetry": 0.0}, "Se2": {"Vzz_1e21_V_per_m2": 7.44, "asymmetry": 0.28}}}, "ground_state": {"method": "r²SCAN+rVV10", "program": "dft", "energy_above_hull_meV_per_atom": 27, "magnetic_order": "none"}, "notes_on_the_results": {"notes": ["By Löwdin's projections, In's p orbital along the axis of Vzz holds 0.46 electrons, and the two across it 0.40 each on average. These counts move charge from anions to cations, so they compare only between sites with like neighbours, and to about 0.03 electron. In our tests an imbalance of under 0.2 electron followed the gradient poorly.", "At Ti1, Ti2, Se1 and Se2, a coarser mesh of k-points may change the gradient by up to a quarter, or by 0.04 × 10²¹ V/m² where it is small."]}, "run_times": {"this_property": ["r²SCAN+rVV10 single point with electric field gradients, 2 runs (13 atoms): 15 s (320 k-points) and 22 s (675 k-points) on 16 vCPUs (AMD EPYC).", "r²SCAN+rVV10 single point (13 atoms, 320 k-points): 18 s on 16 vCPUs (AMD EPYC).", "Together these used 15 vCPU-minutes."]}}